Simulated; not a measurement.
{"formula": "HgCdOSe", "space_group": "Pca2_1", "property": "band gap", "method": {"name": "HSE06, without phonons or spin–orbit coupling, but for the values that name the coupling", "program": "dft"}, "notes": ["The change that spin–orbit coupling makes to the gap is from HSE06 made self-consistent with it.", "In our tests on 16 gaps under 4 eV, HSE06 with the coupling was 0.2 eV narrower than measured on average, and it can be 1 eV narrower in an ionic crystal.", "Coordinates of k are in the reciprocal axes of the conventional cell."], "caution": "Some of these results are doubtful; see the notes after them.", "structure": {"cell": {"a": 6.701, "b": 7.968, "c": 6.433}, "sites": [["Hg", "4a", 0.0278, 0.141, 0], ["Cd", "4a", 0.1232, 0.5764, 0.1081], ["O", "4a", 0.0877, 0.5959, 0.4464], ["Se", "4a", 0.0694, 0.1651, 0.4222]], "relaxed_in": "r²SCAN", "starting_structure": "a calculated one from the Open Quantum Materials Database"}, "values": {"band_gap_eV": 0.25, "gap_type": "indirect", "valence_top_at": "zone-boundary point k = (0, 0.5, 0)", "conduction_bottom_at": "Γ", "least_direct_gap_eV": 0.34, "least_direct_gap_at": "Γ", "band_gap_with_spin_orbit_eV": 0.16, "least_direct_gap_with_spin_orbit_eV": 0.24}, "ground_state": {"method": "r²SCAN", "program": "dft", "energy_above_hull_meV_per_atom": 127, "band_gap_eV": 0.0, "band_gap_with_spin_orbit_eV": 0.0, "magnetic_order": "none"}, "notes_on_the_results": {"notes": ["In so narrow a gap the coupling may have inverted the bands, which this calculation doesn't check.", "The remaining notes are on the crystal's structure and ground state.", "The ground state's bands, in r²SCAN, touch or overlap only slightly, and that functional can close a real gap."], "on_the_method": {"known_error": "In our tests on 27 semiconductors to which it gave under 1 eV, HSE06 missed the measured gap by 0.2 eV on average."}}, "run_times": {"this_property": ["HSE06 single point with band energies, 7 runs (16 atoms): from 53 s (3×3×3 k-mesh, bands at 8 k-points) to 2.2 min (54 k-points, bands at 4 k-points) on 16 vCPUs (AMD EPYC), summing to 12 min.", "HSE06+SOC single point with band energies, 4 runs (16 atoms, 3×3×3 k-mesh): from 8.5 min (bands at 1 k-point) to 23 min (bands at 7 k-points) on 16 vCPUs (AMD EPYC), summing to 73 min.", "Together these used 23 vCPU-hours."]}}